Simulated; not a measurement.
{"formula": "ZrTaMn", "space_group": "Imma", "property": "relaxed structure and formation energy", "method": {"name": "r²SCAN", "program": "dft", "known_error": "On magnetic metals in our tests, it missed measured formation enthalpies by 0.08 eV per atom and volumes by 2% on average. Its competing phases and elements may have used any of our builds. Put on one zero, their energies agreed within 0.13 meV per atom in nine of ten, but about one magnetic run in fifty ended in another state."}, "notes": ["A learned potential took the relaxation's first steps, and DFT finished it. No distortion of lower symmetry was looked for, except any that an order of spins or orbitals brings, so the crystal may be unstable against one.", "The values with spin–orbit coupling rest on a further run, with no atom moved and the spins started along c. All the others leave it out.", "The hull is built from a list of measured and predicted phases of these elements, in the same method. Most of those were relaxed by a learned potential and then loosely by DFT, which in a few left the potential's cell as it was.", "In our tests the cohesive energies of 22 transition metals missed by 0.4 eV per atom on average, and a compound carries its elements' errors in proportion.", "The states at the Fermi level are averaged over about 0.1 eV.", "The formation energy is relative to ω-Zr (lower in r²SCAN than its usual form), bcc Ta and antiferromagnetic δ-Mn (lower in r²SCAN than its usual form).", "Our list of phases has no other structure of this formula, so none was compared.", "r²SCAN can give a metal moments that are too large, or that the real one lacks, and can choose the wrong order."], "values": {"formation_energy_eV_per_atom": -0.048, "energy_above_hull_meV_per_atom": 41, "cohesive_energy_eV_per_atom": 5.67, "band_gap_eV": 0.0, "states_at_fermi_level_per_eV_per_atom": 0.55, "unenhanced_sommerfeld_coefficient_mJ_per_K2_per_mol_of_atoms": 1.3, "density_g_per_cm3": 9.98, "volume_Å3_per_atom": 18.15, "magnetic_order": "antiferromagnetic", "kind_of_order_is_decided_in_this_method": true, "net_moment_μB_per_formula_unit": 0.0, "formation_energy_with_spin_orbit_eV_per_atom": -0.052, "band_gap_with_spin_orbit_eV": 0.0, "states_at_fermi_level_with_spin_orbit_per_eV_per_atom": 0.61, "dimensions_of_bonding": 3, "is_polar": false, "nearest_neighbours_Å": {"Mn–Mn": 2.63, "Ta–Mn": 2.69, "Zr–Ta": 3.1}, "neighbours": {"Zr": "6 Ta (4 at 3.10 and 2 at 3.18 Å), 6 Mn (2 at 3.15 and 4 at 3.16 Å) and 4 Zr (2 at 3.27 and 2 at 3.30 Å)", "Ta": "4 Mn at 2.69 Å, 2 Ta at 2.70 Å and 6 Zr (4 at 3.10 and 2 at 3.18 Å) [icosahedron]", "Mn": "2 Mn at 2.63 Å, 4 Ta at 2.69 Å and 6 Zr (2 at 3.15 and 4 at 3.16 Å) [icosahedron]"}, "lowest_mixture_of_other_formulas": [{"formula": "ZrMn2", "space_group": "P6_3/mmc", "share_of_atoms": 0.5, "formation_energy_eV_per_atom": -0.171, "structure_is_from": "the Materials Project"}, {"formula": "Ta", "space_group": "P-42_1m", "share_of_atoms": 0.333, "formation_energy_eV_per_atom": -0.01, "lies_below_the_elements_reference": true, "structure_is_from": "the Materials Project"}, {"formula": "Zr", "share_of_atoms": 0.167}], "energy_above_that_mixture_meV_per_atom": 41}, "structure": {"cell": {"a": 5.259, "b": 5.409, "c": 7.655}, "sites": [["Zr", "4e", 0, 0.25, 0.6235], ["Ta", "4a", 0, 0, 0], ["Mn", "4c", 0.25, 0.25, 0.25]], "relaxed_in": "r²SCAN", "before_relaxation": {"source": "a calculated one from the Alexandria database", "space_group": "Imma", "cell": {"a": 5.245, "b": 5.568, "c": 7.151}, "sites": [["Zr", "4e", 0, 0.25, 0.6161], ["Ta", "4a", 0, 0, 0], ["Mn", "4c", 0.25, 0.25, 0.25]]}}, "run_times": {"relaxation_and_ground_state": ["The learned potential PET-OMat, first guess at the structure, which DFT may not use (6 atoms): 8 s on 4 vCPUs (Intel Xeon).", "r²SCAN single point, 7 runs (6 atoms, spin-polarised): from 18 s (96 k-points) to 42 s (384 k-points, light settings) on 4 vCPUs, summing to 3.6 min.", "r²SCAN relaxation, 2 runs (spin-polarised, 7 steps): 12 s (6 atoms, 7×7×7 k-mesh) and 33 s (12 atoms, 200 k-points) on 16 vCPUs (AMD EPYC).", "r²SCAN single point, 13 runs (light settings): from 8 s (6 atoms, 300 k-points) to 42 s (12 atoms, 150 k-points, spin-polarised) on 4 vCPUs (Intel Xeon), summing to 5.3 min.", "r²SCAN single point, 11 runs (spin-polarised): from 9 s (12 atoms, 160 k-points, light settings) to 37 s (12 atoms, 420 k-points) on 16 vCPUs, summing to 3.7 min.", "r²SCAN single point with band energies (12 atoms, 420 k-points, bands at 205 k-points, spin-polarised): 29 s on 16 vCPUs (AMD EPYC).", "r²SCAN single point with density of states (12 atoms, 96 k-points, 768-point k-mesh for the density of states, spin-polarised): 22 s on 16 vCPUs (AMD EPYC).", "r²SCAN+SOC single point with density of states (12 atoms, 96 k-points, 768-point k-mesh for the density of states): 53 s on 16 vCPUs (AMD EPYC).", "Together these used 2.3 vCPU-hours."]}}